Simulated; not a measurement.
{"formula": "CaPtAl4", "space_group": "Cmcm", "property": "plasma frequency and Fermi velocity", "method": {"name": "r²SCAN", "program": "The DFT code and BoltzTraP2 26.3.1", "known_error": "In our tests on 28 metals, its plasma frequencies missed the measured ones by 13% in the median and were mostly too high, most of all in the magnets Fe and FeSn, at 1.7 and 2.6 times the measured."}, "notes": ["BoltzTraP2 interpolated the bands from 436 irreducible k-points. The sums over the Fermi surface are at 300 K, without spin–orbit coupling. The plasma frequency is Drude's, unscreened. All electrons are taken to have one mean free path λ, which isn't calculated. Correlations that make electrons heavier are left out."], "values": {"plasma_frequency_eV": 5.22, "rms_fermi_velocity_1e5_m_per_s": 8.24, "resistivity_times_mean_free_path_1e-16_ohm_m2": 15.7, "lowest_plasma_frequency_eV": 3.54, "highest_plasma_frequency_eV": 6.2, "resistivity_times_mean_free_path_along_best_axis_1e-16_ohm_m2": 11.4, "resistivity_times_mean_free_path_along_worst_axis_1e-16_ohm_m2": 28.2}, "structure": {"cell": {"a": 4.191, "b": 15.742, "c": 6.807}, "sites": [["Ca", "4c", 0, 0.3778, 0.25], ["Pt", "4c", 0, 0.7244, 0.25], ["Al", "4a", 0, 0, 0], ["Al", "4c", 0, 0.5694, 0.25], ["Al", "8f", 0, 0.1848, 0.0525]], "relaxed_in": "r²SCAN", "starting_structure": "a calculated one from the Open Quantum Materials Database"}, "ground_state": {"method": "r²SCAN", "program": "dft", "energy_above_hull_meV_per_atom": 71, "magnetic_order": "none"}, "notes_on_the_results": {"notes": ["The plasma frequency is 6.20 eV along a, 5.55 along c and 3.54 along b, with a root mean square of 5.22. On their own k-mesh, these sums have 0.29 states per eV and atom at the Fermi level.", "The resistivity times λ is 11.4 × 10⁻¹⁶ Ω m² along a, 14.7 along c and 28.2 along b, with a harmonic mean of 15.7."]}, "run_times": {"this_property": ["r²SCAN single point with band energies, 5 runs (12 atoms, 240 k-points): from 8 s (bands at 80 k-points) to 16 s (bands at 320 k-points) on 16 vCPUs (AMD EPYC), summing to 57 s.", "BoltzTraP2, band interpolation and Boltzmann transport, 3 runs (12 atoms, 6 bands): from 6 s (80 irreducible k-points) to 14 s (436 irreducible k-points) on 4 vCPUs (AMD EPYC), summing to 28 s.", "Together these used 17 vCPU-minutes."]}}